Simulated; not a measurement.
{"title": "First ligand exchange, on Si(100)-(2×1), with one OH and one H on each dimer, and every OH on the same side of the row: SiH₃(NiPr₂) binds at O–H and loses NiPr₂ as HNiPr₂", "sort": "first ligand exchange", "process": "Steps of this sort occur in a precursor's half-cycle of atomic layer deposition. These molecules and this surface are one of many combinations that were calculated for comparison, and need not be a working process.", "equation": "O–H* + SiH₃(NiPr₂) → O–SiH₃* + HNiPr₂", "notation": "A star marks what is bound to the surface. NiPr₂ is diisopropylamido.", "surface": "Si(100)-(2×1), with one OH and one H on each dimer, and every OH on the same side of the row", "molecules": ["SiH₃(NiPr₂), (diisopropylamino)silane (DIPAS)", "HNiPr₂, diisopropylamine"], "series": [{"series": "on several surfaces: SiH₃(NiPr₂) binds at X–H and loses NiPr₂ as HNiPr₂", "what_changes": "the surface", "here": "Si(100)-(2×1), with one OH and one H on each dimer, and every OH on the same side of the row"}], "method": {"slab": "The slab was cut from the bulk crystal, with 7 atomic layers and an H-capped back. The lowest 2 layers and their H are held. The best arrangements from annealing with the learned potential PET-MAD-S were at most 0.01 eV lower in DFT. The cell has r²SCAN+rVV10's own lattice constants. For this record DFT relaxed all but the 32 held atoms of the slab's 84 (Si₅₆H₂₄O₄), in a periodic cell of 10.87 by 10.87 Å at 90° (1.18 nm²) that is 30 Å high. Any DFT that went into making the slab beforehand, as for its lattice constants, was done in our DFT code, another plane-wave PAW code.", "dft": "Plane-wave PAW DFT in VASP 6.6.1, with a cutoff of 500 eV, a 2×2 mesh of k-points shifted from Γ by 0.5 and 0.5 of a step, Gaussian smearing of 0.01 eV and a dipole correction. Each gas is one molecule in a box, at the same cutoff. The PAW datasets are VASP's C_GW_new, H_GW, N_GW_new, O_GW_new and Si, whose projectors are applied in real space on slabs. Structures were converged on r²SCAN+rVV10's own forces, to 0.03 eV/Å unless a doubt says otherwise, by our optimiser, in which a learned potential only chooses the next point. Each energy is then a single point from a fresh start, with its total moment held at a whole number. Where a closed shell on a slab had orbitals that polarise easily, or a narrow gap, a start with opposed moments was tried too, and a triplet if that won, if the gap was narrow or, in r²SCAN+rVV10, if one atom had filled and empty levels close together. A molecule with a small gap was tried at other total moments. Other methods began from r²SCAN+rVV10's moments, and on a slab kept an open shell's total. The lowest state is given, and that search can miss a lower one. The values in HSE06-D3(BJ), rev-vdW-DF2 and RPBE are such single points on r²SCAN+rVV10's structures, and not those methods' own minima or saddles. RPBE has no dispersion term, so can put a state that dispersion binds, as it does a large adsorbed molecule, far too high. Short launches in RPBE start each run, seed its spins, and print the charges of r²SCAN+rVV10's orbitals, which they then hold still. Their energies and forces, of which VASP can warn, aren't used.", "search": "Paths were searched with the potential PET-MAD (PET-MAD-S 1.6, learned from r²SCAN without spin), with D3(BJ) added. From 1 choice of reacting atoms it relaxed 224 poses with the bonds half made, tried to climb from 32 of them to saddles, and drove the bonds from 20 other starts, and found 32 paths, repeats included. A second learned potential made 151 further searches for saddles and relaxed 200 poses of the adsorbed gas. The path that is given began as the second potential's proposal. 8 of the lowest paths were then tried in DFT. The record gives one that runs downhill from the gas if there is one, and otherwise the lowest, preferring those without side reactions. Each saddle has a negative curvature in DFT, and was followed down on both sides. A lower path, or another reaction altogether, may exist. Any barrier between the gas and the path's start wasn't searched for in DFT.", "clusters": "A value “on a cluster” is the slab's in HSE06-D3(BJ), plus the named method's less HSE06-D3(BJ)'s on C6H21NOSi2, which is cut from each structure around the reacting atoms, with H on its 3 cut bonds. A gas is its own cluster. Those runs are PySCF's, all-electron and scalar-relativistic (X2C), with density fitting and no counterpoise correction. The functionals are in x2c-TZVPPall with added diffuse functions, and the VV10 and rVV10 terms are evaluated on densities that were converged without them. CCSD(T) is on restricted Hartree–Fock orbitals in x2c-TZVPPall, with a frozen core, and without the empty natural orbitals that MP2 and HSE06 hardly fill. MP2 adds those orbitals and the step to x2c-QZVPPall with diffuse functions, without extrapolating. Whatever the cluster leaves out, such as most of a molecule's binding by dispersion, stays the hybrid's. As a test of the cut, the change from r²SCAN+rVV10 to HSE06-D3(BJ) in the barrier differs by 0.03 eV between cluster and slab, or 8% of that value. In six other cases, ωB97M-V's values on a cluster lay a mean 0.07 eV (6%) from its values on the whole slab in our DFT code, mostly binding more, and 0.19 eV (25%) for one adsorption.", "zero_point_terms": "They are harmonic, from the vibrations of 12 atoms at and around the reacting bonds, with all the others held. Each is for r²SCAN+rVV10's own states, and needn't suit a method whose value is between others. None is given for a value whose free molecule isn't wholly among those atoms. DFT's are from central differences of 0.03 Å, which soften the turning of an X–H, so that a free H₂'s or HF's reads up to about 200i cm⁻¹. "}, "known_errors": ["This sort of step missed our check against measurements. Against 4 measured apparent activation energies, of silanes with silica's OH and of water with Al–CH₃, with zero-point terms added, r²SCAN+rVV10 was off by 0.27 eV on average (31% of their mean size), and too low in 2. On the same structures the error was 0.26 eV (30%) in HSE06-D3(BJ), 0.28 eV (33%) in rev-vdW-DF2, 0.48 eV (56%) in RPBE. Of 5 differences over 0.3 eV between those cases, r²SCAN+rVV10 had the right sign in 3, and was off by 0.45 eV (55%) on average. One reference was measured in supercritical CO₂, and one is our slope through two measured rates. No barrier of a metal precursor, or on a nitride, was checked. As a rough test of energies, one molecule's ligand exchanges in r²SCAN+rVV10 released this share of a whole cycle's measured heat, which includes the film's condensation: 72% for Al₂O₃. These checks, and any counts of repeated searches, are from calculations in our DFT code, another code. On our DFT code's structures for 81 cases, VASP's barriers and energies differed from that code's by a mean 0.016 eV in r²SCAN+rVV10 (1.4% of their mean size), by 0.009 eV or less in HSE06-D3(BJ) and RPBE (under 1%), and by 0.031 eV in rev-vdW-DF2 (3%). In the 38 quickest of 64 cases that were repeated whole, r²SCAN+rVV10's values differed by a median 0.013 eV (1%). But three of those searches ended with another path or site, and had values up to fourfold, or 1.5 eV, apart.", "In 97 random steps of this kind, searched with one potential, a second search with twice the tries found a path more than 0.1 eV lower, or one with no barrier, in 16, where barriers averaged 0.9 eV. Three slower ones hadn't ended, and neither search can find a mechanism that wasn't among its routes.", "In our DFT code, a finer k-mesh moved barriers and reaction energies by under 0.01 eV on average (under 1%), and by 0.17 eV at most.", "Energies are electronic ones, extrapolated to no smearing, with no zero-point, thermal or entropy terms and no spin–orbit coupling. They hold for this slab and coverage, and the slab's size wasn't varied for this case."], "reacting_bonds": {"site_and_mechanism": "at an OH bonded to one Si, with that group's own hydrogen", "bonds_to_form": ["H84–N92", "Si85–O83"], "bonds_to_break": ["O83–H84"], "bonds_free_to_break_or_stay": ["Si85–N92"]}, "outcome": "One saddle was found on the path.", "values": [{"quantity": "barrier", "definition": "The energy of the saddle less that of the adsorbed complex. The path itself starts 0.07 eV above the latter, and no barrier between those two was calculated.", "eV": {"r²SCAN+rVV10": 0.39, "CCSD(T) on a cluster": 0.39, "HSE06-D3(BJ)": 0.38, "rev-vdW-DF2": 0.32, "RPBE": 0.39, "ωB97M-V on a cluster": 0.37}, "agreement": "The slab's 3 methods with dispersion span 0.07 eV, or 18% of r²SCAN+rVV10's value.", "zero_point_term_to_add_eV": {"r²SCAN+rVV10": 0.04}}, {"quantity": "saddle's energy from the gas", "definition": "The energy of the saddle less that of the reactants apart. It's negative where the saddle lies below the gas's level.", "eV": {"r²SCAN+rVV10": -0.35, "CCSD(T) on a cluster": -0.3, "HSE06-D3(BJ)": -0.34, "rev-vdW-DF2": -0.4, "RPBE": 0.77, "ωB97M-V on a cluster": -0.34}, "agreement": "The slab's 3 methods with dispersion agree on the sign, and span 0.06 eV, or 17% of r²SCAN+rVV10's value. RPBE, without dispersion, has the opposite sign to r²SCAN+rVV10."}, {"quantity": "reverse barrier", "definition": "The energy of the saddle less that of the path's end.", "eV": {"r²SCAN+rVV10": 0.78, "CCSD(T) on a cluster": 0.91, "HSE06-D3(BJ)": 0.83, "rev-vdW-DF2": 0.67, "RPBE": 0.93, "ωB97M-V on a cluster": 0.87}, "agreement": "The slab's 3 methods with dispersion span 0.16 eV, or 21% of r²SCAN+rVV10's value.", "zero_point_term_to_add_eV": {"r²SCAN+rVV10": -0.03}}, {"quantity": "largest rise", "definition": "Each method's own largest rise from one state to a later one, between the reactants and the products, among the states that it calculated. In r²SCAN+rVV10 it's from the adsorbed complex to the saddle.", "eV": {"r²SCAN+rVV10": 0.39, "CCSD(T) on a cluster": 0.39, "HSE06-D3(BJ)": 0.39, "rev-vdW-DF2": 0.36, "RPBE": 0.77, "ωB97M-V on a cluster": 0.4}, "agreement": "The slab's 3 methods with dispersion span 0.03 eV, or 8% of r²SCAN+rVV10's value.", "zero_point_term_to_add_eV": {"r²SCAN+rVV10": 0.04}}, {"quantity": "adsorption energy", "definition": "The energy of the adsorbed complex less that of the reactants apart. It's negative where the gas binds, before it reacts. Only places near the reacting sites were searched.", "eV": {"r²SCAN+rVV10": -0.74, "CCSD(T) on a cluster": -0.7, "HSE06-D3(BJ)": -0.73, "rev-vdW-DF2": -0.72, "RPBE": 0.39, "ωB97M-V on a cluster": -0.71}, "agreement": "The slab's 3 methods with dispersion agree on the sign, and span 0.02 eV, or 3% of r²SCAN+rVV10's value. RPBE, without dispersion, has the opposite sign to r²SCAN+rVV10."}, {"quantity": "reaction energy", "definition": "The energy of the products apart less that of the reactants apart. It's negative where the step releases energy. The surface after was relaxed from this path's end, and may not be in its lowest form.", "eV": {"r²SCAN+rVV10": -0.75, "CCSD(T) on a cluster": -0.84, "HSE06-D3(BJ)": -0.78, "rev-vdW-DF2": -0.71, "RPBE": -0.56, "ωB97M-V on a cluster": -0.81}, "agreement": "The slab's 3 methods with dispersion agree on the sign, and span 0.07 eV, or 9% of r²SCAN+rVV10's value. RPBE, without dispersion, has the same sign as r²SCAN+rVV10."}, {"quantity": "reaction energy before anything leaves", "definition": "The energy of the path's end less that of the reactants apart.", "eV": {"r²SCAN+rVV10": -1.13, "CCSD(T) on a cluster": -1.21, "HSE06-D3(BJ)": -1.17, "rev-vdW-DF2": -1.07, "RPBE": -0.15, "ωB97M-V on a cluster": -1.21}, "agreement": "The slab's 3 methods with dispersion agree on the sign, and span 0.10 eV, or 9% of r²SCAN+rVV10's value. RPBE, without dispersion, has the same sign as r²SCAN+rVV10."}, {"quantity": "desorption energy of what leaves", "definition": "The energy of the products apart less that of the path's end. It includes the surface's relaxation afterwards, and no barrier to it was searched for.", "eV": {"r²SCAN+rVV10": 0.39, "CCSD(T) on a cluster": 0.37, "HSE06-D3(BJ)": 0.39, "rev-vdW-DF2": 0.36, "RPBE": -0.41, "ωB97M-V on a cluster": 0.4}, "agreement": "The slab's 3 methods with dispersion agree on the sign, and span 0.03 eV, or 8% of r²SCAN+rVV10's value. RPBE, without dispersion, has the opposite sign to r²SCAN+rVV10."}], "rate_constants": {"about": "log₁₀ of rates in s⁻¹ over one saddle at one site, by harmonic transition-state theory. Each takes its method's energies, and r²SCAN+rVV10's quantum vibrations of the atoms that the zero-point terms cover, with those under 50 cm⁻¹ raised to that. The spread is that of the methods with dispersion. It isn't the whole error, since tunnelling, other paths, anharmonic motion and the other atoms' entropy are left out. None is given where a barrier is too low for the theory, or from a molecule that the method binds by under 3kT. They haven't been checked against measurements, and aren't rates of growth or etching.", "tables": [{"of": "From the adsorbed complex over the saddle. The molecule can desorb instead, so this doesn't rank gases by how readily they react.", "rates": [{"celsius": 100, "log10_per_second": {"r²SCAN+rVV10": 6.5, "CCSD(T) on a cluster": 6.3, "HSE06-D3(BJ)": 6.5, "rev-vdW-DF2": 7.4, "RPBE": null, "ωB97M-V on a cluster": 6.7}, "spread_in_decades": 1.1}, {"celsius": 200, "log10_per_second": {"r²SCAN+rVV10": 7.7, "CCSD(T) on a cluster": 7.6, "HSE06-D3(BJ)": 7.7, "rev-vdW-DF2": 8.4, "RPBE": null, "ωB97M-V on a cluster": 7.8}, "spread_in_decades": 0.8}, {"celsius": 300, "log10_per_second": {"r²SCAN+rVV10": 8.4, "CCSD(T) on a cluster": 8.4, "HSE06-D3(BJ)": 8.5, "rev-vdW-DF2": 9.0, "RPBE": null, "ωB97M-V on a cluster": 8.6}, "spread_in_decades": 0.6}, {"celsius": 400, "log10_per_second": {"r²SCAN+rVV10": 9.0, "CCSD(T) on a cluster": 8.9, "HSE06-D3(BJ)": 9.0, "rev-vdW-DF2": 9.5, "RPBE": null, "ωB97M-V on a cluster": 9.1}, "spread_in_decades": 0.6}]}, {"of": "Backwards from the path's end over the saddle. The molecule can desorb instead, so this doesn't rank gases by how readily they react.", "rates": [{"celsius": 100, "log10_per_second": {"r²SCAN+rVV10": 2.2, "CCSD(T) on a cluster": 0.5, "HSE06-D3(BJ)": 1.6, "rev-vdW-DF2": 3.7, "RPBE": null, "ωB97M-V on a cluster": 1.0}, "spread_in_decades": 3.2}, {"celsius": 200, "log10_per_second": {"r²SCAN+rVV10": 4.3, "CCSD(T) on a cluster": 3.0, "HSE06-D3(BJ)": 3.9, "rev-vdW-DF2": 5.5, "RPBE": null, "ωB97M-V on a cluster": 3.4}, "spread_in_decades": 2.5}, {"celsius": 300, "log10_per_second": {"r²SCAN+rVV10": 5.8, "CCSD(T) on a cluster": 4.6, "HSE06-D3(BJ)": 5.3, "rev-vdW-DF2": 6.7, "RPBE": null, "ωB97M-V on a cluster": 5.0}, "spread_in_decades": 2.1}, {"celsius": 400, "log10_per_second": {"r²SCAN+rVV10": 6.7, "CCSD(T) on a cluster": 5.8, "HSE06-D3(BJ)": 6.4, "rev-vdW-DF2": 7.6, "RPBE": null, "ωB97M-V on a cluster": 6.1}, "spread_in_decades": 1.8}]}]}, "notes": ["A separate search over sites and conformers found no product of this equation alone that lies more than 0.05 eV below this path's.", "HSE06-D3(BJ)'s exact exchange is on VASP's coarser grid (PRECFOCK = Fast). "], "states": {"about": "All of these are r²SCAN+rVV10's, unless a key names another method. An atom's number is its place in the cell, and a bonded neighbour is any atom within about 1.3 times the sum of the covalent radii, which at a saddle can be a mere contact. Energies count from the surface before the step, with any arriving gas far away. An imaginary wavenumber is from DFT's curvature along a direction that the optimiser's model gave, so its size is roughly a lower limit. Stiff vibrations are the harmonic ones above 1300 cm⁻¹, of the atoms around the reacting bonds alone. A slab's gap and edges are those of the whole thin slab at its k-points, surface states and underside included, so they aren't the material's own. Those points omit Γ, so they can overstate even the slab's gap, and serve only to compare states. Where a molecule has no bound empty level, its LUMO is a state of its box. The dipole is the whole cell's, and is positive where its positive end is on top. Bader's charges are left out where their basins were doubtful, and on a slab with covalent bonds between like atoms, where their signs can mislead. Hirshfeld's are on another scale, and are usually several times smaller. ", "in_order": [{"state": "the surface before the step", "is": "a minimum", "lengths_Å": {"O83–H84": 0.96}, "stiff_vibrations_per_cm": [3787], "bonded_neighbours_Å": {"O83": "H84 0.96, Si56 1.67", "H84": "O83 0.96"}, "hirshfeld_charges_e": {"O83": -0.3, "H84": 0.17}, "gap_eV": {"r²SCAN+rVV10": 1.55, "HSE06-D3(BJ)": 1.99}, "band_edges_from_the_vacuum_eV": {"r²SCAN+rVV10": {"highest_filled": -4.93, "lowest_empty": -3.39}, "HSE06-D3(BJ)": {"highest_filled": -5.25, "lowest_empty": -3.26}}, "dipole_e_Å": 0.22}, {"state": "the arriving gas", "is": "a molecule of SiC₆H₁₇N", "lengths_Å": {"Si85–N92": 1.72}, "stiff_vibrations_per_cm": [1367, 1401, 2144, 2209, 2221, 2992, 3025], "bonded_neighbours_Å": {"Si85": "H87 1.48, H88 1.48, H86 1.49, N92 1.72", "N92": "C90 1.47, C93 1.47, Si85 1.72"}, "hirshfeld_charges_e": {"Si85": 0.33, "N92": -0.18}, "homo_lumo_gap_eV": {"r²SCAN+rVV10": 4.94, "HSE06-D3(BJ)": 5.33}}, {"state": "the adsorbed complex", "is": "a minimum off the path, the lowest that was found with the gas whole, which may lie at another site", "energy_eV": -0.74, "lengths_Å": {"Si85–N92": 1.76, "N92–H84": 1.76, "Si85–H84": 2.63}, "stiff_vibrations_per_cm": [1333, 1395, 2181, 2245, 2249, 2935, 2952, 3074], "bonded_neighbours_Å": {"H84": "O83 1.00", "Si85": "H88 1.48, H87 1.48, H86 1.49, N92 1.76", "N92": "C90 1.49, C93 1.50, Si85 1.76"}, "hirshfeld_charges_e": {"H84": 0.1, "Si85": 0.34, "N92": -0.15}, "gap_eV": {"r²SCAN+rVV10": 1.56, "HSE06-D3(BJ)": 2.0}, "dipole_e_Å": 0.46}, {"state": "the path's start", "is": "a minimum", "energy_eV": -0.67, "lengths_Å": {"H84–N92": 1.81, "Si85–O83": 3.18, "O83–H84": 1.0, "Si85–N92": 1.75}}, {"state": "the saddle", "is": "a saddle", "energy_eV": -0.35, "lengths_Å": {"H84–N92": 1.06, "Si85–O83": 2.39, "O83–H84": 1.6, "Si85–N92": 1.86}, "angles_deg": {"O83–H84–N92": 136, "Si85–N92–H84": 92, "H84–O83–Si85": 62, "N92–Si85–O83": 70}, "bonded_neighbours_Å": {"O83": "Si56 1.62", "H84": "N92 1.06", "Si85": "H87 1.47, H88 1.47, H86 1.50, N92 1.86", "N92": "H84 1.06, C93 1.51, C90 1.51, Si85 1.86"}, "hirshfeld_charges_e": {"O83": -0.36, "H84": 0.09, "Si85": 0.34, "N92": -0.07}, "gap_eV": {"r²SCAN+rVV10": 1.51, "HSE06-D3(BJ)": 1.95}, "dipole_e_Å": 1.02}, {"state": "the path's end", "is": "a minimum", "energy_eV": -1.13, "lengths_Å": {"H84–N92": 1.02, "Si85–O83": 1.66, "O83–H84": 2.32, "Si85–N92": 2.38}, "bonded_neighbours_Å": {"O83": "Si56 1.65, Si85 1.66", "H84": "N92 1.02", "Si85": "H86 1.48, H87 1.49, H88 1.52, O83 1.66", "N92": "H84 1.02, C93 1.49, C90 1.49"}, "hirshfeld_charges_e": {"O83": -0.29, "H84": 0.1, "Si85": 0.33, "N92": -0.1}, "gap_eV": {"r²SCAN+rVV10": 1.55, "HSE06-D3(BJ)": 1.99}, "dipole_e_Å": 0.6}, {"state": "the surface after the step", "is": "a minimum", "lengths_Å": {"Si85–O83": 1.63}, "stiff_vibrations_per_cm": [2155, 2200, 2246], "bonded_neighbours_Å": {"O83": "Si85 1.63, Si56 1.66", "Si85": "H86 1.48, H88 1.49, H87 1.49, O83 1.63"}, "hirshfeld_charges_e": {"O83": -0.3, "Si85": 0.39}, "gap_eV": {"r²SCAN+rVV10": 1.55, "HSE06-D3(BJ)": 1.99}, "band_edges_from_the_vacuum_eV": {"r²SCAN+rVV10": {"highest_filled": -4.98, "lowest_empty": -3.43}, "HSE06-D3(BJ)": {"highest_filled": -5.28, "lowest_empty": -3.3}}, "dipole_e_Å": 0.19}, {"state": "the leaving gas", "is": "a molecule of C₆H₁₅N", "lengths_Å": {"H84–N92": 1.02}, "stiff_vibrations_per_cm": [1303, 1330, 1341, 1484, 2900, 3007, 3446], "bonded_neighbours_Å": {"H84": "N92 1.02", "N92": "H84 1.02, C90 1.46, C93 1.46"}, "hirshfeld_charges_e": {"H84": 0.09, "N92": -0.16}, "homo_lumo_gap_eV": {"r²SCAN+rVV10": 5.02, "HSE06-D3(BJ)": 5.46}}]}, "structures": {"about": "Positions in Å of the reacting groups and the atoms that hold them, with the vacuum along +z. The slab is periodic in its plane, so two bonded atoms may be printed a cell apart. The minima and saddles are r²SCAN+rVV10's.", "the path's start": "Si56 11.31 2.15 14.97; O83 10.57 2.29 16.44; H84 10.97 2.65 17.28; Si85 9.99 4.63 18.52; H86 9.89 5.72 19.53; H87 8.66 3.99 18.40; H88 10.42 5.22 17.24; C89 13.54 2.84 18.43; C90 12.56 3.90 18.93; C91 13.01 4.46 20.28; N92 11.16 3.40 18.92; C93 10.84 2.37 19.95; C94 10.11 2.94 21.16; C95 10.06 1.21 19.35; H96 13.55 1.95 19.07; H97 13.28 2.52 17.41; H98 14.55 3.24 18.40; H99 12.59 4.72 18.20; H100 13.07 3.69 21.05; H101 12.32 5.24 20.63; H102 14.00 4.91 20.18; H103 11.80 1.98 20.29; H104 9.10 3.29 20.88; H105 10.64 3.78 21.60; H106 9.98 2.17 21.92; H107 10.62 0.72 18.54; H108 9.84 0.46 20.12; H109 9.10 1.55 18.94", "the saddle": "Si56 11.27 2.13 15.02; O83 10.63 2.26 16.49; H84 11.18 2.60 17.95; Si85 9.77 4.21 17.57; H86 9.40 5.38 18.43; H87 8.54 3.40 17.47; H88 10.44 4.79 16.40; C89 13.47 3.17 18.89; C90 12.30 4.13 18.76; C91 12.29 5.19 19.85; N92 11.00 3.36 18.68; C93 10.53 2.70 19.95; C94 9.49 3.53 20.69; C95 10.00 1.32 19.62; H96 13.48 2.65 19.85; H97 13.46 2.43 18.08; H98 14.40 3.73 18.80; H99 12.40 4.64 17.80; H100 12.26 4.76 20.85; H101 11.45 5.88 19.74; H102 13.21 5.77 19.77; H103 11.42 2.60 20.58; H104 8.56 3.59 20.13; H105 9.84 4.55 20.90; H106 9.27 3.04 21.65; H107 10.74 0.71 19.10; H108 9.72 0.80 20.54; H109 9.11 1.37 18.99", "the path's end": "Si56 11.39 2.19 14.95; O83 11.05 2.55 16.53; H84 11.82 1.97 18.63; Si85 9.67 2.85 17.39; H86 9.47 4.20 17.98; H87 9.14 1.70 18.18; H88 8.66 2.86 16.25; C89 13.71 3.51 19.28; C90 12.27 3.90 18.95; C91 11.82 5.12 19.75; N92 11.34 2.74 19.08; C93 11.02 2.32 20.47; C94 9.69 2.89 20.95; C95 11.01 0.80 20.54; H96 13.81 3.21 20.33; H97 14.04 2.68 18.65; H98 14.38 4.35 19.10; H99 12.24 4.17 17.89; H100 11.88 4.95 20.83; H101 10.80 5.41 19.50; H102 12.48 5.95 19.51; H103 11.82 2.68 21.14; H104 8.86 2.47 20.38; H105 9.66 3.98 20.85; H106 9.54 2.64 22.01; H107 11.99 0.39 20.27; H108 10.76 0.46 21.54; H109 10.27 0.39 19.84"}, "run_times": ["search for the step's paths with the learned potential PET-MAD and D3(BJ) (109 atoms): 2,266 s on 16 vCPUs (AMD EPYC).", "first guesses at the step's saddles with the learned potential PET-MAD and D3(BJ) (109 atoms): 346 s on 16 vCPUs (AMD EPYC).", "searches for saddles and their ends with a learned potential, and not DFT, 3 runs (109 atoms): 15 to 72 s each on one shared H100.", "relaxations with a learned potential, and not DFT, 2 runs (87 to 109 atoms): 26 to 27 s each on one shared H100.", "checks of the proposed structures with the learned potential PET-MAD and D3(BJ), 2 runs (109 atoms): 126 to 223 s each on 8 vCPUs (AMD EPYC).", "search for the lowest product with the learned potential PET-MAD and D3(BJ) (109 atoms): 347 s on 16 vCPUs (Intel Xeon).", "single points of a molecule or a capped cluster in HSE06-D3(BJ), ωB97M-V, r²SCAN+rVV10, in a triple-zeta basis, in PySCF, 7 runs (6 to 31 atoms): 25 to 315 s each on 8 vCPUs (AMD EPYC, Intel Xeon).", "CCSD(T) of a molecule or a capped cluster in a triple-zeta basis, with MP2 in a quadruple-zeta one, in PySCF, 3 runs (6 to 22 atoms): 16 to 330 s each on 8 vCPUs (AMD EPYC).", "CCSD(T) of a molecule or a capped cluster in a triple-zeta basis, with MP2 in a quadruple-zeta one, in PySCF, 4 runs (25 to 31 atoms): 597 to 3,102 s each on 16 vCPUs (AMD EPYC, Intel Xeon)."]}